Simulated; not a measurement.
{"formula": "(H5O2)2(SeO4)", "space_group": "P-42_1c", "property": "spin–orbit splittings at the band edges", "method": {"name": "r²SCAN with spin–orbit coupling", "program": "dft", "known_error": "In our tests on 11 semiconductors with no atom heavier than tellurium, r²SCAN's split-off energies were typically 5% under the measured ones (in Carrier and Wei, arXiv:cond-mat/0403409), while its gaps are usually too narrow, and its spin splittings have had only one test against measurement (Sakano et al., arXiv:1205.3005)."}, "notes": ["The bands, and so the gap, were made self-consistent with spin–orbit coupling, with no atom moved.", "Coordinates of k are in the reciprocal axes of the conventional cell.", "The remaining notes are on the crystal's structure and ground state.", "In a crystal of molecules, the gap in r²SCAN+rVV10 was typically 35 to 45% narrower than by G₀W₀ in our tests."], "values": {"r²SCAN_gap_without_the_coupling_eV": 5.15, "r²SCAN_gap_with_the_coupling_eV": 5.15, "valence_top_at": "near k = (0.33, 0, 0)", "conduction_bottom_at": "Γ", "valence_spin_splitting_meV": 7, "conduction_spin_splitting_meV": 0, "conduction_spin_splitting_coefficient_α_eV_Å": "under 0.05"}, "structure": {"cell": {"a": 7.602, "c": 6.163}, "sites": [["H", "4d", 0, 0.5, 0.0723], ["H", "8e", 0.004, 0.2732, 0.6697], ["H", "8e", 0.1485, 0.683, 0.1012], ["Se", "2a", 0, 0, 0], ["O", "8e", 0.0556, 0.6481, 0.5642], ["O", "8e", 0.103, 0.1475, 0.8512]], "relaxed_in": "r²SCAN+rVV10", "starting_structure": "a calculated one from the Open Quantum Materials Database"}, "ground_state": {"method": "r²SCAN+rVV10", "program": "dft", "energy_above_hull_meV_per_atom": 1, "magnetic_order": "none"}, "notes_on_the_results": {"notes": ["Without the coupling, neither edge is a threefold level that lies clear of the other bands, so no split-off energy is given.", "Spins at the valence edge: the band's two branches lie 6.7 meV apart. The edge lies 0.138 Å⁻¹ from X, where time reversal makes them meet, and 14 meV higher than the band there. That is more than the splitting, so the edge has been moved by something else, and no linear coefficient describes it. Close to X the band's branches part by 2αk, with α of 0.14 eV Å along [1 0 0] and next to nothing across it, which doesn't count as the edge's.", "Spins at the conduction edge: the band's two branches lie within 1 meV of each other. Near Γ they have no splitting that is linear in k, or one with a coefficient under 0.05 eV Å."]}, "run_times": {"this_property": ["r²SCAN single point (38 atoms, 36 k-points): 17 s on 4 vCPUs (AMD EPYC).", "r²SCAN single point (38 atoms, 108 k-points): 8 s on 16 vCPUs (AMD EPYC).", "r²SCAN single point with band energies, 2 runs (38 atoms, 36 k-points): 10 s (bands at 22 k-points) and 14 s (bands at 36 k-points) on 16 vCPUs (AMD EPYC).", "r²SCAN+SOC single point with band energies (38 atoms, 36 k-points, with a search for the band edges over many further k-points): 49 s on 16 vCPUs (AMD EPYC).", "Together these used 23 vCPU-minutes."]}}